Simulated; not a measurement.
{"what": "Modifying a surface, as before an etch: added H, on Ge(110), with one H on each top Ge atom", "coverage": "4 H atoms in the cell, which is 2.9 per nm², or 2/3 for each (1×1) cell of the unreconstructed face", "series": "The coverage changes, through 2, 4, 6, 8 and 12 in the cell.", "method": "Plane-wave PAW DFT in our DFT code, with a smooth cutoff centred on 570 eV, a Γ-centred 3×3 mesh, a dipole correction, and Gaussian smearing of 0.02 eV, extrapolated to zero. Slabs and gases were relaxed in r²SCAN+rVV10. RPBE, rev-vdW-DF2 and HSE06 are single points on the r²SCAN+rVV10 structures and lattice, and of those only rev-vdW-DF2 has dispersion. The cell keeps the untreated lattice, so a modified layer can be strained. Energies have no zero-point, thermal or spin–orbit terms, and none is a barrier. Each slab's energy had a search for lower electronic states, spin-polarised ones included (a lighter one in HSE06). Each gas is the lowest of a few shapes, in each functional's own lowest spin, which needn't be the measured ground state.", "starting_surface": "Ge₆₀H₂₄, over 135.8 Å². The slab was cut from the bulk crystal, with 5 atomic layers and an H-capped back. The lowest layer and its H are held.", "search": "Basin hopping with short anneals, on the learned potentials PET-MAD-XS and PET-MAD-S (1.6), which have no spin, tried 4,679 structures, with the added atoms on the surface, in its bonds and beneath it. From the lowest, 200 more were tried on another learned potential. The lowest structures on like materials and at a neighbouring coverage (after a further search) were also tried here, first on a learned potential. The structure shown was missed by this coverage's own search, and found by a further search from a neighbouring coverage's lowest. The surface's own atoms could move, but none was added or lost. A structure didn't count if a molecule had come off (but for a hydride that hydrogen bonds hold), if two like added atoms had bonded, if one lay among the held atoms, or if it stood over 6 Å above the starting top. DFT calculated 22 of them and relaxed 16, with PET-MAD-S choosing the optimiser's steps. The lowest in this cell needn't be the real surface's form, nor one that it can reach.", "known_errors": "This kind's check against measurements passed for structures, and missed for energies and levels. In r²SCAN+rVV10, 25 bond lengths of adatoms on metals, Si and Ge were off by a mean 1.3% (0.03 Å), and the commonest site was right in all 30 layers, though for I on Ni(100) the lowest structure was a rebuilt one, and not the measured overlayer. It overbound H, O, Cl and I on metals by a mean 12% of the bond to the free atom (0.41 eV in 14 cases, against a mark of 8%), and by 28% in the four with a halogen. On those 14, rev-vdW-DF2 erred by 12% and RPBE by 5%. They take the lowest calculated coverage, which can be below the measured one. In r²SCAN+rVV10, eight changes of a work function, ionisation energy or electron affinity were off by a mean 38% (0.51 eV, against a mark of 25%), and 11 of 12 measured signs were right. The largest error was 87% (2.6 eV), for O on diamond, where the search found a rebuilt layer that the real surface needn't have. No binding energy was checked on a semiconductor. Against nine measured enthalpies of reactions among main-group gases, the bare electronic energies were off by a mean 2% (0.16 eV) in r²SCAN+rVV10, 8% in RPBE, 5% in rev-vdW-DF2 and 2% in HSE06. Against four of tungsten's fluorides, which also lack spin–orbit coupling, r²SCAN+rVV10 overbound by a mean 7% (0.9 eV). Removal energies haven't been checked against measurements, and aren't etch rates. They can jump by several eV between coverages, with how well the hole heals. Of about 1,600 whose remaining atoms another calculation also reached, a fifth were over 10% lower with the rest in its lowest known form. RPBE's removal energies can be far below the others'. In one test each on Si, TiN and HfO₂, relaxing the slabs in RPBE at its own volume raised them by 1, 5 and 19% (up to 0.65 eV), which closed under a fifth of that difference. A second search, twice as hard and from another seed, ended over 0.05 eV a cell above or below the first in 3 of 78 plain overlayers, and in 33 of 76 rebuilt layers. Those 33 differed by a median 3% of the mean reaction energy (0.04 eV), and four by over 10%. On the same structures and one k-point, VASP differed from our DFT code by a mean 0.7% in both 173 reaction energies (0.01 eV) and 100 removal energies (0.03 eV). Lower structures can still have been missed. A rebuilt layer's shift of levels depends on the structure that its search ended in, which all the methods share. In 76 such layers a second search moved it by a mean 22% (0.24 eV) in r²SCAN+rVV10, and by up to 2 eV, with a change of sign. It moved 78 plain overlayers' shifts by a mean 4%, and seven of those by 0.05 to 0.5 eV.", "lowest_structure_in_r²SCAN+rVV10": "Back bonds broken in the cell: 3. Added atoms that lie beneath a neighbour: 0. Atoms other than H, N, O, S and halogens that lie over 1.2 Å from the starting places that they best match: 1 Ge (up to 4.0 Å; 1 lifted by over 1.5 Å, and at most 2.1). New bonds among the surface's own atoms: 1 Ge–Ge.", "reaction_energies_eV (negative is downhill)": [{"reaction": "1/2 H₂(g) → H(surface)", "mean_from_the_starting_surface": {"r²SCAN+rVV10": 0.19, "RPBE": 0.26, "rev-vdW-DF2": 0.22, "HSE06": 0.19}, "methods_on_its_sign": "they agree", "mean_from_2_to_4_in_the_cell": {"r²SCAN+rVV10": 0.08, "RPBE": 0.17, "rev-vdW-DF2": 0.12, "HSE06": 0.08}}, {"reaction": "H(g) → H(surface)", "mean_from_the_starting_surface": {"r²SCAN+rVV10": -2.15, "RPBE": -2.03, "rev-vdW-DF2": -2.21, "HSE06": -2.07}, "methods_on_its_sign": "they agree"}], "taking_off_an_atom": {"about": "The energy to take one atom of the surface into the gas, alone or with ligands from within 5 Å. PET-MAD-S ranked up to 12 unlike atoms that have enough within that reach, mostly with only their own and the nearest others, and DFT relaxed what the easiest of those left behind. That had no further search, so each value is an upper bound on its reaction's energy in this cell. A lone atom was taken from a modified site. Bonds and moves are net changes, since a like atom can drop into the hole. Only these products were tried.", "from_this_surface": [{"leaves_as": "GeH₃(g)", "its_unpaired_electrons_in_r²SCAN+rVV10": 1, "energy_eV": {"r²SCAN+rVV10": 2.71, "RPBE": 2.15, "rev-vdW-DF2": 2.62, "HSE06": 2.55}, "methods_on_the_sign": "they agree", "bonds_cut": {"Ge–Ge": 1}, "its_ligands": "It had 3 of its 3 ligands already.", "atoms_tried": 12, "largest_move_of_the_rest_Å": 0.06}, {"leaves_as": "GeH₂(g)", "its_unpaired_electrons_in_r²SCAN+rVV10": 0, "energy_eV": {"r²SCAN+rVV10": 2.42, "RPBE": 1.79, "rev-vdW-DF2": 2.16, "HSE06": 2.12}, "methods_on_the_sign": "they agree", "bonds_cut": {"Ge–Ge": 1, "Ge–H": 1}, "net_bonds_gained_by_the_rest": {"Ge–H": 1}, "its_ligands": "It had 2 of its 2 ligands already.", "atoms_tried": 12, "largest_move_of_the_rest_Å": 2.0}, {"leaves_as": "GeH₄(g)", "its_unpaired_electrons_in_r²SCAN+rVV10": 0, "energy_eV": {"r²SCAN+rVV10": 1.96, "RPBE": 0.65, "rev-vdW-DF2": 1.4, "HSE06": 1.61}, "methods_on_the_sign": "they agree", "bonds_cut": {"Ge–H": 2, "Ge–Ge": 2}, "net_bonds_gained_by_the_rest": {"Ge–Ge": 2}, "its_ligands": "It had 2 of its 4 ligands, and took 2 from other atoms.", "atoms_tried": 12, "largest_move_of_the_rest_Å": 1.73, "with_the_rest_in_its_lowest_known_form": {"about": "Another calculation reached a lower structure of the remaining atoms, by taking GeO off the surface with added O (1 in the cell). Getting there from this one may take several hops, which weren't calculated.", "energy_eV": {"r²SCAN+rVV10": 0.97, "RPBE": 0.21, "rev-vdW-DF2": 0.71, "HSE06": 0.72}}}], "from_the_starting_surface": [{"leaves_as": "GeH(g)", "its_unpaired_electrons_in_r²SCAN+rVV10": 1, "energy_eV": {"r²SCAN+rVV10": 5.27, "RPBE": 4.0, "rev-vdW-DF2": 4.51, "HSE06": 5.09}, "methods_on_the_sign": "they agree", "bonds_cut": {"Ge–Ge": 3}, "net_bonds_gained_by_the_rest": {"Ge–Ge": 2}, "its_ligands": "It had 1 of its 1 ligand already.", "atoms_tried": 2, "largest_move_of_the_rest_Å": 1.29, "doubts": ["Some of these results are doubtful; see the notes after them."], "notes_on_the_results": {"doubts": ["It has little or no gap in r²SCAN+rVV10, and the mesh was chosen for a slab with one."]}}]}, "the_modified_layer": {"about": "All in r²SCAN+rVV10, as means over each group. For the surface's own atoms, two numbers are the values before and after the modification. Bonds are judged by distance. A back bond joins two of the starting surface's atoms, other than H and terminal groups, and counts as broken once it's 25% longer or another atom has gone into it. ICOHP (more negative for a stronger covalent bond, and not a bond energy) and the bond order ICOBI come from our DFT code's own, still provisional projection, and compare only between bonds of the same elements. Bader's charges are left out where their basins are in doubt. Löwdin's depend on the projection, and show only trends.", "added_atoms": [{"atoms": "4 H, bonded to 1 Ge", "height_over_those_Å": 0.8, "Bader_charge_e": -0.31, "Löwdin_charge_e": -0.04, "H–Ge": {"length_Å": 1.529, "ICOHP_eV": -6.11, "ICOBI": 0.93}}], "lowest_and_highest_added_atom_over_the_starting_top_Å": [-2.0, 1.76], "mean_distance_to_the_nearest_like_added_atom_Å": {"H": 2.72}, "the_surface's_atoms": [{"atoms": "3 Ge, bonded to 1 H of the added atoms", "rise_Å": 0.08, "Bader_charge_e": [0.21, 0.52], "change_of_Löwdin_charge_e": 0.07, "back_bonds_an_atom": {"before": 3.3, "kept": 2.3, "broken": 1.0}, "kept_back_bonds": {"to": "Ge", "length_Å": [2.439, 2.428], "ICOHP_eV": [-5.3, -5.34], "ICOBI": [0.909, 0.923]}}, {"atoms": "1 lifted Ge, bonded to 1 H of the added atoms", "rise_Å": 2.06, "Bader_charge_e": [0.31, 0.97], "change_of_Löwdin_charge_e": 0.17, "back_bonds_an_atom": {"before": 3.0, "kept": 0.0, "broken": 3.0, "new": {"Ge": 1.0}}}], "broken_back_bonds_in_the_cell": 3}, "levels_eV": {"about": "The edges are the highest filled and lowest empty levels on the mesh, from the vacuum over the top face. The whole slab's are often states of its untreated back, so the upper half's take only levels with a third or more of their weight above about the starting slab's middle, and can jump by 1 eV or more as a level crosses that share. They are a thin slab's, which may be surface states, and aren't the bulk's ionisation energy or electron affinity.", "edges": {"r²SCAN+rVV10": {"before": {"whole_slab": [-4.43, -3.41], "upper_half": [-4.43, -3.41]}, "after": {"whole_slab": [-4.47, -3.37], "upper_half": [-4.47, -3.37]}}, "HSE06": {"before": {"whole_slab": [-4.59, -3.19], "upper_half": [-4.59, -3.19]}, "after": {"whole_slab": [-4.65, -3.16], "upper_half": [-4.65, -3.16]}}}, "rise_of_the_vacuum_level_over_the_held_atoms'_potential": {"r²SCAN+rVV10": 0.02, "RPBE": 0.03, "rev-vdW-DF2": 0.02, "HSE06": 0.03}}, "other_structures": {"others_that_r²SCAN+rVV10_relaxed_to_within_0.01_to_0.2_eV_a_cell": 0, "some_with_other_sites_or_bonds (which needn't be the next lowest)": [{"r²SCAN+rVV10_energy_above_this_one_eV_a_cell": 0.47, "added_atoms": "4 H bonded to 1 Ge. Broken bonds of the surface's own: 2."}]}, "structure": {"about": "Relaxed in r²SCAN+rVV10, in Cartesian Å, and without its 48 deepest atoms.", "cell": [[12.0, 0.0, 0.0], [0.0, 11.313, 0.0], [0.0, 0.0, 30.0]], "added": ["H 0.87 0.80 14.21", "H 11.08 7.51 11.80", "H 0.93 7.53 11.80", "H 11.99 9.09 10.45"], "others": ["H 3.18 11.26 13.93", "Ge 1.82 0.10 13.25", "H 1.27 10.02 12.94", "H 4.03 3.67 12.46", "H 7.97 3.68 12.45", "H 0.01 3.70 12.44", "H 7.97 9.37 12.44", "H 4.06 9.35 12.44", "H 6.00 0.52 12.44", "H 10.02 0.53 12.44", "H 6.01 6.23 12.43", "H 2.63 5.85 12.39", "H 9.36 5.85 12.39", "Ge 2.23 6.88 11.33", "Ge 9.78 6.88 11.33", "Ge 1.99 1.42 11.22", "Ge 4.00 2.80 11.19", "Ge 10.00 1.44 11.19", "Ge 7.99 2.80 11.19", "Ge 6.00 1.41 11.18", "Ge 7.99 8.49 11.18", "Ge 0.00 2.82 11.18", "Ge 4.03 8.48 11.18", "Ge 6.01 7.11 11.16", "Ge 2.00 5.65 9.24", "Ge 9.99 5.65 9.23", "Ge 12.00 4.25 9.22", "Ge 2.01 0.02 9.22", "Ge 6.00 5.65 9.22", "Ge 4.00 4.23 9.22", "Ge 6.00 11.30 9.21", "Ge 8.00 4.23 9.21", "Ge 3.99 9.90 9.21", "Ge 8.01 9.90 9.21", "Ge 9.99 0.02 9.21", "Ge 12.00 9.95 9.18"]}, "run_times": ["r²SCAN+rVV10 relaxation of the starting surface in our DFT code, with other functionals' single points (84 atoms): 1,181 s on 16 vCPUs (AMD EPYC).", "r²SCAN+rVV10 relaxations of a gas in our DFT code, with other functionals' single points, 6 runs (1 to 5 atoms): 29 to 582 s each on 8 vCPUs (AMD EPYC, Intel Xeon).", "relaxations with the treatment undone, on the learned potential PET-MAD-S (1.6): 20 s on 16 vCPUs (AMD EPYC 9755).", "r²SCAN+rVV10 relaxations of the surfaces that products leave behind, in our DFT code, with other functionals' single points, 2 runs (82 to 83 atoms): 1,580 to 11,381 s each on 16 vCPUs (AMD EPYC, Intel Xeon 6975P-C).", "HSE06 single points in our DFT code, from r²SCAN+rVV10's states, 2 runs (84 to 88 atoms): 108 to 180 s each on one H100.", "a look for atoms to remove, on the learned potential PET-MAD-S (1.6), 2 runs: 17 to 55 s each on 16 vCPUs (AMD EPYC 9755, Intel Xeon).", "basin hopping on the learned potentials PET-MAD-XS and PET-MAD-S (1.6), 4 runs (88 atoms): 546 to 818 s each on 16 vCPUs (AMD EPYC, Intel Xeon).", "random changes to structures, with no calculation: 7 s on 4 vCPUs (AMD EPYC).", "relaxations with a learned potential, and not DFT, 3 runs (88 atoms): 2 to 17 s each on one shared H100.", "r²SCAN+rVV10 relaxations of a coverage's candidates in our DFT code, with other functionals' single points, 2 runs (88 atoms): 1,654 to 2,802 s each on 16 vCPUs (AMD EPYC, Intel Xeon 6975P-C)."]}